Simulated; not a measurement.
{"formula": "NaH6TeO6F", "space_group": "R3", "property": "refractive index and optical absorption", "method": {"name": "r²SCAN+rVV10 by independent particles, moved to HSE06's gap, without excitons, local fields, phonons or spin–orbit coupling", "program": "dft", "known_error": "In our tests on 54 crystals with direct gaps over 1.2 eV, it missed the refractive index measured below the gap by 3% on average, while Abbe numbers were about a quarter too high, and absorption near the edge was often only half the measured."}, "notes": ["Local fields would lower the index and the absorption most for light polarised perpendicular to its layers. In our tests on four layered semiconductors, that index less the one within the layers was 0.2 to 0.6 too high, so a large birefringence may be half the real one, and a small one many times too small or of the wrong sign.", "The onsets share the error of HSE06's gap. In our tests on 19 crystals other than halides to which it gave over 6 eV, HSE06 missed the measured gap, mostly an edge of absorption, by 0.65 eV on average, and was usually too narrow.", "The remaining notes are on the crystal's structure and ground state.", "The gap in r²SCAN+rVV10 is typically 20 to 30% too narrow, by our tests."], "values": {"refractive_index_at_long_wavelengths": 1.59, "electronic_permittivity": 2.53, "refractive_index_at_589_nm": 1.6, "refractive_index_at_589_nm_by_polarisation": {"across c": 1.61, "along c": 1.6}, "birefringence_at_long_wavelengths": 0.008, "birefringence_at_589_nm": 0.009, "abbe_number": 63, "onset_of_direct_absorption_at_1_per_μm_eV": 6.22, "onset_above_band_gap_eV": 0.21, "onset_of_direct_absorption_at_10_per_μm_eV": 6.73, "direct_absorption_at_589_nm_per_μm": 0, "efficiency_of_an_ideal_solar_cell_0.5_μm_thick_by_direct_absorption_percent": 0.0}, "structure": {"cell": {"a": 5.929, "c": 13.414}, "sites": [["Na", "3a", 0, 0, 0], ["H", "9b", 0.016, 0.5404, 0.8991], ["H", "9b", 0.1091, 0.4097, 0.463], ["Te", "3a", 0, 0, 0.3715], ["O", "9b", 0.0208, 0.7391, 0.2938], ["O", "9b", 0.0978, 0.3748, 0.1196], ["F", "3a", 0, 0, 0.8214]], "relaxed_in": "r²SCAN+rVV10", "starting_structure": "a calculated one from the Materials Project"}, "ground_state": {"method": "r²SCAN+rVV10", "program": "dft", "energy_above_hull_meV_per_atom": 0, "magnetic_order": "none"}, "notes_on_the_results": {"notes": ["Every transition is moved up by 1.34 eV, which makes the least direct gap 6.20 eV, as in HSE06. The band gap in HSE06 is 6.01 eV, and without phonons nothing is absorbed between the two.", "The transition across r²SCAN+rVV10's least direct gap, at Γ, is allowed: its Kane energy 2|p|²/m is 1.53 eV, as a mean over polarisations (0.95 across c and 2.7 along c). That is summed over the 3 transitions within about 0.03 eV of the lowest.", "The polarisations' onsets lie close together: their spread, from where one reaches 1 per μm to where all do, is 0.05 eV.", "Up to 13 eV, the mean ε₂, smoothed, has peaks of 1.6 at 7.5 eV, 1.5 at 9.5 eV, 4.0 at 11.1 eV and 3.6 at 11.8 eV."]}, "run_times": {"this_property": ["HSE06 single point with band energies (15 atoms, 50 k-points, bands at 3 k-points): 21 s on 16 vCPUs (AMD EPYC).", "r²SCAN+rVV10 single point with independent-particle optics, 2 runs (15 atoms, 5×5×5 k-mesh): 20 s (1 k-point for the optics, 25 empty bands) and 1.9 min (36 empty bands) on 4 vCPUs (AMD EPYC).", "Together these used 15 vCPU-minutes."]}}